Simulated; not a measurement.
{"formula": "HoFeC2", "space_group": "Amm2", "property": "orbital make-up of the electronic states", "method": {"name": "r²SCAN, with Löwdin's projections of the states", "program": "our DFT code", "known_error": "In our tests on 61 crystals, our DFT code and VASP agreed within 0.05 eV on a centre and 1 point on a share nine times in ten, but another choice of orbitals often changes a share by 10 to 60% of itself, and typically moves a centre by 0.1 eV, or by 0.3 for an early metal's d and 0.7 for a metal's p."}, "notes": ["Our DFT code projects the states on free atoms' orbitals, made orthogonal by Löwdin's method, and our own script averages over energy, so counts and shares are approximate.", "A shell's centre is the mean energy of the middle 80% of its filled states, over all its element's atoms, and its marks are the means around their 10% and 90% points. Its count includes its share of the bonds, so a formally empty shell has one too.", "Energies are from the Fermi level, and states are counted down to −12 eV, or −17 for Ho 5d and C 2p. A shell may have gaps between its marks, so its centre is a mean and needn't be a level. Weight in a distant band can pull a mark far out, and the centre too.", "Densities of states are of both spins, and are converged to about 5%, except beside narrow peaks and in dips. Those at the Fermi level are averaged over about 0.1 eV, so beside a steep edge they take in its tail.", "The rest of the states lies in shells that aren't named, such as most elements' outer s, or in no orbital, as between the atoms. Most metals' empty p shells aren't projected on, so their neighbours' counts and shares take in part of that weight.", "The d shell of Ho is wide enough to take in part of the neighbours' states, so its weight in the filled states and at the Fermi level can be too high.", "The remaining notes are on the crystal's structure and ground state.", "Ho is calculated as trivalent, with its 4f electrons held in the core, so their moment and levels are left out. Its PAW file is pslibrary's, regenerated with an added f projector that was set by agreement with VASP.", "r²SCAN puts the magnetic metals Cr, Fe and Co too low in energy beside many of their compounds, so one that has been made can seem unstable, most of all where that element is among its competing phases.", "r²SCAN can give a metal moments that are too large, or that the real one lacks, and can choose the wrong order."], "caution": "The crystal's structure or ground state is in some doubt; see the notes after the results.", "structure": {"cell": {"a": 3.629, "b": 4.509, "c": 5.913}, "sites": [["Ho", "2a", 0, 0, 0], ["Fe", "2b", 0.5, 0, 0.4083], ["C", "4e", 0.5, 0.1574, 0.7144]], "relaxed_in": "r²SCAN", "starting_structure": "a calculated one from the Materials Project"}, "values": {"filled_shells": {"Ho 5d": {"electrons_per_atom": 2.0, "centre_eV": -3.95, "lower_mark_eV": -10.8, "upper_mark_eV": -0.8}, "Fe 3d": {"electrons_per_atom": 6.6, "centre_eV": -2.68, "lower_mark_eV": -5.9, "upper_mark_eV": -0.8}, "C 2p": {"electrons_per_atom": 3.3, "centre_eV": -5.21, "lower_mark_eV": -10.0, "upper_mark_eV": -1.9}}, "states_at_the_fermi_level_per_eV_per_atom": 0.38, "mean_states_per_eV_per_atom_in_ranges_from_the_fermi_level": {"−1.5 to 0 eV": 0.41, "−0.3 to 0 eV": 0.34, "0 to 0.3 eV": 0.45, "0 to 1.5 eV": 0.43}, "shares_at_the_fermi_level_percent": {"Fe 3d": 58, "Ho 5d": 19, "C 2p": 17, "the rest": 6}, "states_at_the_fermi_level_per_eV_per_atom_of_its_element": {"Ho 5d": 0.29, "Fe 3d": 0.89, "C 2p": 0.13}}, "ground_state": {"method": "r²SCAN", "program": "our DFT code", "energy_above_hull_meV_per_atom": 25, "magnetic_order_without_4f_moments": "antiferromagnetic"}, "notes_on_the_results": {"notes": ["Within 1.5 eV of the Fermi level the density of states, per eV and atom and averaged over about 0.1 eV, is highest (0.68) at the lower end of that range. Within 1.5 eV of the Fermi level it is lowest (0.17) at +1.15 eV.", "The remaining notes are on the crystal's structure and ground state.", "Against the structure on which the magnetic orders were first compared, the lowest one's relaxation strains the crystal by up to 1.6%."]}, "run_times": {"this_property": ["Our DFT code, r²SCAN single point with density of states (8 atoms, 9×9×9 k-mesh, 17×17×17 k-mesh for the density of states, spin-polarised): 46 s on 16 vCPUs (AMD EPYC)."]}}